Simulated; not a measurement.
{"formula": "Ca2Mg17", "space_group": "R-3m", "property": "Bader charges", "method": {"name": "r²SCAN, with Bader's analysis of the density", "program": "our DFT code", "known_error": "In our tests on over 100 crystals, our DFT code's and VASP's mean charges of an element differed by 0.01 e in the median, and by about 0.3 e at most, in perchlorates, where our DFT code's match a calculation with all the electrons."}, "notes": ["A Bader charge is not an oxidation state: in a salt it's usually smaller, and in an alloy it also counts how the atoms share the space.", "Our own script averages the atoms' charges, and gives any maximum of the density on a bond between two like atoms of a non-metal or metalloid to those atoms.", "Electrons between the atoms, as in an electride, count as an atom's unless the density has a maximum there."], "caution": "Some of these results are doubtful; see the notes after them.", "values": {"mean_charges_e": {"Ca": 1.33, "Mg": null}, "mean_basin_volumes_Å3": {"Ca": 18.4, "Mg": 18.7}, "electrons_outside_the_atoms_per_formula_unit": null}, "structure": {"cell": {"a": 10.372, "c": 15.271}, "sites": [["Ca", "6c", 0, 0, 0.3356], ["Mg", "6c", 0, 0, 0.0995], ["Mg", "9d", 0.5, 0, 0.5], ["Mg", "18f", 0.3007, 0, 0], ["Mg", "18h", 0.1644, 0.8356, 0.4861]], "relaxed_in": "r²SCAN", "starting_structure": "a calculated one from the Alexandria database"}, "ground_state": {"method": "r²SCAN", "program": "our DFT code", "energy_above_hull_meV_per_atom": 14, "magnetic_order": "none"}, "notes_on_the_results": {"notes": ["The density has maxima away from the nuclei, whose 11.48 electrons per formula unit belong to no atom.", "Some are so faint that a small change of the density could remove them. Mg has +0.52 e with them and about −0.16 without, so its charge is not settled.", "The basins leave out 25% of the cell, where the density is under 0.001 electrons per bohr³ or belongs to no atom."]}, "run_times": {"this_property": ["Our DFT code, r²SCAN single point with Bader charges (19 atoms, 200 k-points): 55 s on 16 vCPUs (AMD EPYC)."]}}